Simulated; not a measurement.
{"formula": "LaRuB4", "space_group": "Pbam", "property": "orbital make-up of the electronic states", "method": {"name": "r²SCAN, with Löwdin's projections of the states", "program": "our DFT code", "known_error": "In our tests on 61 crystals, our DFT code and VASP agreed within 0.05 eV on a centre and 1 point on a share nine times in ten, but another choice of orbitals often changes a share by 10 to 60% of itself, and typically moves a centre by 0.1 eV, or by 0.3 for an early metal's d and 0.7 for a metal's p."}, "notes": ["Our DFT code projects the states on free atoms' orbitals, made orthogonal by Löwdin's method, and our own script averages over energy, so counts and shares are approximate.", "A shell's centre is the mean energy of the middle 80% of its filled states, over all its element's atoms, and its marks are the means around their 10% and 90% points. Its count includes its share of the bonds, so a formally empty shell has one too.", "Energies are from the Fermi level, and states are counted down to −12 eV, or −17 for La 5d and B 2p. A shell may have gaps between its marks, so its centre is a mean and needn't be a level. Weight in a distant band can pull a mark far out, and the centre too.", "Densities of states are of both spins, and are converged to about 5%, except beside narrow peaks and in dips. Those at the Fermi level are averaged over about 0.1 eV, so beside a steep edge they take in its tail.", "The rest of the states lies in shells that aren't named, such as most elements' outer s, or in no orbital, as between the atoms. Most metals' empty p shells aren't projected on, so their neighbours' counts and shares take in part of that weight.", "The d shell of La is wide enough to take in part of the neighbours' states, so its weight in the filled states and at the Fermi level can be too high.", "The f shell of La is empty in the free atom, so its count is mixed in from other states, and its weight in the filled states and at the Fermi level depends much on the projection."], "structure": {"cell": {"a": 6.115, "b": 11.851, "c": 3.69}, "sites": [["La", "4g", 0.1255, 0.1508, 0], ["Ru", "4g", 0.1365, 0.4092, 0], ["B", "4h", 0.0229, 0.686, 0.5], ["B", "4h", 0.1091, 0.5444, 0.5], ["B", "4h", 0.1438, 0.9683, 0.5], ["B", "4h", 0.2217, 0.8188, 0.5]], "relaxed_in": "r²SCAN", "starting_structure": "a calculated one from the Alexandria database"}, "values": {"filled_shells": {"La 5d": {"electrons_per_atom": 2.0, "centre_eV": -4.1, "lower_mark_eV": -9.7, "upper_mark_eV": -1.3}, "La 4f": {"electrons_per_atom": 0.2, "centre_eV": -2.4, "lower_mark_eV": -6.3, "upper_mark_eV": -0.5}, "Ru 4d": {"electrons_per_atom": 7.0, "centre_eV": -2.94, "lower_mark_eV": -6.3, "upper_mark_eV": -0.9}, "B 2p": {"electrons_per_atom": 2.4, "centre_eV": -4.31, "lower_mark_eV": -10.4, "upper_mark_eV": -1.5}}, "states_at_the_fermi_level_per_eV_per_atom": 0.12, "mean_states_per_eV_per_atom_in_ranges_from_the_fermi_level": {"−1.5 to 0 eV": 0.28, "−0.3 to 0 eV": 0.11, "0 to 0.3 eV": 0.16, "0 to 1.5 eV": 0.25}, "shares_at_the_fermi_level_percent": {"Ru 4d": 49, "B 2p": 33, "La 5d": 12, "La 4f": 4, "the rest": 3}, "states_at_the_fermi_level_per_eV_per_atom_of_its_element": {"La 5d": 0.084, "La 4f": 0.028, "Ru 4d": 0.35, "B 2p": 0.058}}, "ground_state": {"method": "r²SCAN", "program": "our DFT code", "energy_above_hull_meV_per_atom": 95, "magnetic_order": "none"}, "notes_on_the_results": {"notes": ["Within 1.5 eV of the Fermi level the density of states, per eV and atom and averaged over about 0.1 eV, is highest (0.55) at the lower end of that range. Within 1.5 eV of the Fermi level it is lowest (0.11) at −0.10 eV."]}, "run_times": {"this_property": ["Our DFT code, r²SCAN single point with density of states (24 atoms, 180 k-points, 1,188-point k-mesh for the density of states): 58 s on 16 vCPUs (AMD EPYC)."]}}